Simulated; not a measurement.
{"formula": "SrTiO3", "space_group": "Pm-3m", "property": "the optical frequencies, with the atoms that move in each", "method": {"name": "lattice dynamics at Γ, starting from the crystal as relaxed in RPBE", "program": "our DFT code", "run_in": "RPBE", "as_run": ["Our DFT code calculated the vibrations at Γ by perturbation theory in RPBE, for the relaxed crystal."], "in_general": "The harmonic frequencies at the zone centre of the primitive cell are calculated in the ground state's own method and magnetic order, for a metal or an insulator. They leave out the longitudinal shift, anharmonicity and the rest of the zone, so they can't show that a crystal is stable. Against 15 or more crystals' measurements, r²SCAN's and HSE06's highest frequency was typically 2 or 3% off, more if soft. Our DFT code gives the force constants, or VASP the forces on displaced atoms, from which our own scripts take them. The scripts impose the crystal's symmetry and the acoustic sum rule, and find the modes.", "caveats": ["An imaginary frequency means that in RPBE the crystal would distort along that vibration."]}, "notes": ["Our DFT code calculated the vibrations at Γ by perturbation theory in RPBE, for the relaxed crystal."], "caution": "Some of these results are doubtful; see the notes after them.", "values": {"lowest_optical_vibration_at_Γ_in_cm⁻¹": -185, "highest_vibration_at_Γ_without_the_longitudinal_shift_in_cm⁻¹": 490}, "structure": {"cell": {"a": 3.972}, "sites": [["Sr", "1a", 0, 0, 0], ["Ti", "1b", 0.5, 0.5, 0.5], ["O", "3c", 0, 0.5, 0.5]], "relaxed_in": "RPBE", "starting_structure": "a measured one from the Crystallography Open Database"}, "notes_on_the_results": {"notes": ["Optical vibrations at Γ in cm⁻¹, each with the element that has the largest share of its kinetic energy: 185i (×3, 60% O), 133 (×3, 51% Sr), 235 (×3, 100% O), 490 (×3, 98% O). In a polar crystal these are the transverse frequencies.", "An imaginary frequency means that in RPBE the crystal would distort along that vibration. Moving the atoms along the vibration at 185i cm⁻¹ would lower the space group to P4mm, R3m or Amm2, or further, depending on how its components are combined.", "With an imaginary vibration, no element's frequency in step with its copies is given, nor the root mean square of all."]}, "run_times": {"this_calculation": ["Our DFT code, RPBE DFPT Γ-point phonons with their ground state (5 atoms, 256 k-points): 17 s on 4 vCPUs (Intel Xeon)."]}}